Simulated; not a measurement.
{"formula": "Ca2InO3F", "space_group": "P4/nmm", "property": "relaxed structure and formation energy", "method": {"name": "r²SCAN", "program": "dft", "known_error": "On oxides and halides in our tests, it missed measured formation enthalpies by 0.07 eV per atom and volumes by 1% on average. Its competing phases and elements may have used any of our builds. Put on one zero, their energies agreed within 0.13 meV per atom in nine of ten, but about one magnetic run in fifty ended in another state."}, "notes": ["A learned potential took the relaxation's first steps, and DFT finished it. No distortion of lower symmetry was looked for, except any that an order of spins or orbitals brings, so the crystal may be unstable against one.", "The hull is built from a list of measured and predicted phases of these elements, in the same method. Most of those were relaxed by a learned potential and then loosely by DFT, which in a few left the potential's cell as it was.", "A label such as Ca1 counts that element's sites, in the structure's order.", "Our list of phases has no other structure of this formula, so none was compared.", "The gap in r²SCAN is typically 20 to 30% too narrow, by our tests."], "values": {"formation_energy_eV_per_atom": -2.752, "energy_above_hull_meV_per_atom": 210, "cohesive_energy_eV_per_atom": 5.03, "band_gap_eV": 2.82, "gap_is_direct": false, "least_direct_gap_eV": 3.8, "density_g_per_cm3": 4.28, "volume_Å3_per_atom": 14.52, "magnetic_order": "none", "dimensions_of_bonding": 3, "is_polar": false, "nearest_neighbours_Å": {"In–O": 2.06, "Ca–O": 2.13, "Ca–F": 2.21}, "neighbours": {"Ca1": "9 O (1 at 2.13, 4 at 2.89 and 4 at 2.92 Å)", "Ca2": "5 F (1 at 2.21 and 4 at 2.98 Å) and 4 O at 2.42 Å", "In": "5 O (4 at 2.06 and 1 at 2.09 Å) and 1 F at 2.45 Å [InO₅ square pyramid]", "O1": "1 In at 2.09 Å and 5 Ca (1 at 2.13 and 4 at 2.89 Å)", "O2": "2 In at 2.06 Å (161° apart) and 4 Ca (2 at 2.42 and 2 at 2.92 Å)", "F": "5 Ca (1 at 2.21 and 4 at 2.98 Å) and 1 In at 2.45 Å"}, "shortest_distances_of_other_pairs_Å": {"Ca–In": 3.32, "Ca–Ca": 3.41}, "lowest_mixture_of_other_formulas": [{"formula": "CaIn2O4", "space_group": "Pnma", "share_of_atoms": 0.5, "formation_energy_eV_per_atom": -2.264, "structure_is_by_analogy": true}, {"formula": "CaO", "space_group": "Fm-3m", "share_of_atoms": 0.286, "formation_energy_eV_per_atom": -3.219, "structure_is_from": "the Materials Project"}, {"formula": "CaF2", "space_group": "Fm-3m", "share_of_atoms": 0.214, "formation_energy_eV_per_atom": -4.245, "structure_is_from": "the Materials Project"}], "energy_above_that_mixture_meV_per_atom": 210}, "structure": {"origin_choice": 2, "cell": {"a": 4.066, "c": 12.291}, "sites": [["Ca", "2c", 0.25, 0.25, 0.1004], ["Ca", "2c", 0.25, 0.25, 0.3775], ["In", "2c", 0.25, 0.25, 0.7568], ["O", "2c", 0.25, 0.25, 0.9268], ["O", "4f", 0.75, 0.25, 0.2712], ["F", "2c", 0.25, 0.25, 0.5573]], "relaxed_in": "r²SCAN", "before_relaxation": {"source": "a calculated one from the Open Quantum Materials Database", "space_group": "P4/nmm", "origin_choice": 2, "cell": {"a": 4.056, "c": 12.3}, "sites": [["Ca", "2c", 0.25, 0.25, 0.1012], ["Ca", "2c", 0.25, 0.25, 0.3784], ["In", "2c", 0.25, 0.25, 0.7584], ["O", "2c", 0.25, 0.25, 0.9289], ["O", "4f", 0.75, 0.25, 0.2723], ["F", "2c", 0.25, 0.25, 0.5567]]}}, "notes_on_the_results": {"notes": ["Through its 9 O, Ca1 shares faces with 5 Ca and 4 In, edges with 4 Ca, and corners with 8 Ca and 1 In. Through its 4 O and 5 F, Ca2 shares faces with 5 Ca and 4 In, edges with 4 Ca, and corners with 8 Ca and 1 In. Through its 5 O and 1 F, In shares faces with 8 Ca, and corners with 2 Ca and 4 In (In–O–In 161°).", "The formation energy is relative to fcc Ca, tetragonal In, O₂ molecules and F₂ molecules.", "No moments survive from a start with parallel spins.", "The band gap is indirect, from A to Γ. The least direct gap lies at Γ."]}, "run_times": {"relaxation_and_ground_state": ["The learned potential PET-MAD, first guess at the structure, which DFT may not use (14 atoms): 15 s on 4 vCPUs (Intel Xeon).", "r²SCAN single point (14 atoms, 50 k-points, spin-polarised): 17 s on 4 vCPUs (Intel Xeon).", "r²SCAN relaxation, 2 runs (14 atoms, 50 k-points): 14 s (6 steps) and 21 s (5 steps) on 4 vCPUs (Intel Xeon).", "r²SCAN relaxation (14 atoms, 243 k-points, 2 steps): 7 s on 16 vCPUs (Intel Xeon).", "r²SCAN single point with band energies, 2 runs (14 atoms, 50 k-points): 11 s (bands at 41 k-points) and 13 s (bands at 6 k-points) on 4 vCPUs (Intel Xeon).", "Together these used 7.9 vCPU-minutes."]}}